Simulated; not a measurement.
{"formula": "Zr2Ti5Co2Pd", "space_group": "P4/mbm", "property": "electric field gradients and quadrupole couplings", "method": {"name": "r²SCAN", "program": "our DFT code", "known_error": "In our tests on 74 crystals, 83 quadrupole couplings of various elements lay typically 10% from the measured ones, and within 25% four times in five, though small ones can be far off."}, "notes": ["The gradients are for atoms at rest. Vzz is the tensor's principal value of largest size. A coupling is the size of eQVzz/h, for the isotope's tabulated quadrupole moment Q (Stone, IAEA, INDC(NDS)-0833, 2021). A site's number counts its element's sites in the structure's order.", "The gradient at Pd is what is left of large parts that cancel. In our repeats of gradients over 0.3 × 10²¹ V/m² that passed our other checks, our DFT code's and VASP's sizes differed by over a quarter at 3 of 36 sites of Pd and 12 of 55 of Pt.", "The remaining notes are on the crystal's structure and ground state.", "r²SCAN puts the magnetic metals Cr, Fe and Co too low in energy beside many of their compounds, so one that has been made can seem unstable, most of all where that element is among its competing phases."], "caution": "Some of these results are doubtful; see the notes after them.", "values": {"sites": {"Zr": {"Vzz_1e21_V_per_m2": -5.93, "asymmetry": 0.51, "isotope": "91Zr", "quadrupole_coupling_size_MHz": 25.2, "highest_NQR_line_MHz": 7.24}, "Ti1": {"Vzz_1e21_V_per_m2": 2.87, "asymmetry": 0.97, "isotope": "49Ti", "quadrupole_coupling_size_MHz": 17.1, "highest_NQR_line_MHz": 3.3}, "Ti2": {"Vzz_1e21_V_per_m2": 1.59, "asymmetry": 0.47, "isotope": "49Ti", "quadrupole_coupling_size_MHz": 9.51, "highest_NQR_line_MHz": 1.99}, "Co": {"Vzz_1e21_V_per_m2": 8.3, "asymmetry": 0.24, "Vzz_axis": "along c", "isotope": "59Co", "quadrupole_coupling_size_MHz": 84.3, "highest_NQR_line_MHz": 18.0}, "Pd": {"Vzz_1e21_V_per_m2": 2.95, "asymmetry": 0.0, "isotope": "105Pd", "quadrupole_coupling_size_MHz": 47.2, "highest_NQR_line_MHz": 14.1}}}, "structure": {"cell": {"a": 10.371, "c": 3.094}, "sites": [["Zr", "4g", 0.1765, 0.6765, 0], ["Ti", "2c", 0, 0.5, 0.5], ["Ti", "8j", 0.0605, 0.2089, 0.5], ["Co", "4g", 0.3716, 0.8716, 0], ["Pd", "2a", 0, 0, 0]], "relaxed_in": "r²SCAN", "starting_structure": "a calculated one from the Alexandria database"}, "ground_state": {"method": "r²SCAN", "program": "our DFT code", "energy_above_hull_meV_per_atom": 52, "magnetic_order": "none"}, "notes_on_the_results": {"notes": ["By Löwdin's projections, Co's d orbitals hold 7.92 electrons, and dxy + dx²−y² − (dxz + dyz)/2 − dz² is 0.00, with z along the axis of Vzz. These counts move charge from anions to cations, so they compare only between sites with like neighbours, and to about 0.03 electron. A positive imbalance makes Vzz more positive, but uneven p orbitals, which aren't counted, often outweigh it.", "At Zr, Ti1, Ti2 and Pd, a coarser mesh of k-points may change the gradient by up to a quarter, or by 0.04 × 10²¹ V/m² where it is small.", "Where the asymmetry is near 1, Vzz's sign and axis say little."]}, "run_times": {"this_property": ["Our DFT code, r²SCAN single point with electric field gradients, 2 runs (20 atoms): 24 s (256 k-points) and 40 s (550 k-points) on 16 vCPUs (Intel Xeon).", "Our DFT code, r²SCAN single point (20 atoms, 256 k-points): 43 s on 16 vCPUs (Intel Xeon).", "Together these used 29 vCPU-minutes."]}}